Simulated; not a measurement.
{"formula": "Sr2YPd3Sb4", "space_group": "P-4m2", "property": "Bader charges", "method": {"name": "r²SCAN+rVV10, with Bader's analysis of the density", "program": "our DFT code", "known_error": "In our tests on over 100 crystals, our DFT code's and VASP's mean charges of an element differed by 0.01 e in the median, and by about 0.3 e at most, in perchlorates, where our DFT code's match a calculation with all the electrons."}, "notes": ["Sites are numbered by element in the order of the structure's list, and are given only where an element's atoms differ by 0.05 e or more.", "A Bader charge is not an oxidation state: in a salt it's usually smaller, and in an alloy it also counts how the atoms share the space.", "Our own script averages the atoms' charges, and gives any maximum of the density on a bond between two like atoms of a non-metal or metalloid to those atoms.", "Electrons between the atoms, as in an electride, count as an atom's unless the density has a maximum there.", "The values leave out spin–orbit coupling."], "structure": {"cell": {"a": 4.58, "c": 11.986}, "sites": [["Sr", "2g", 0, 0.5, 0.2669], ["Y", "1a", 0, 0, 0], ["Pd", "1b", 0.5, 0.5, 0], ["Pd", "2g", 0, 0.5, 0.6203], ["Sb", "1c", 0.5, 0.5, 0.5], ["Sb", "1d", 0, 0, 0.5], ["Sb", "2g", 0, 0.5, 0.8451]], "relaxed_in": "r²SCAN+rVV10", "starting_structure": "a calculated one from the Alexandria database"}, "values": {"mean_charges_e": {"Sr": 1.43, "Y": 1.64, "Pd": -0.76, "Sb": -0.56}, "charges_of_unlike_sites_e": {"Sb1": 0.01, "Sb2": 0.01, "Sb3": -1.13}, "mean_basin_volumes_Å3": {"Sr": 20.1, "Y": 16.7, "Pd": 24.2, "Sb": 30.4}}, "ground_state": {"method": "r²SCAN+rVV10", "program": "our DFT code", "energy_above_hull_meV_per_atom": 97, "magnetic_order": "none"}, "run_times": {"this_property": ["Our DFT code, r²SCAN+rVV10 single point with Bader charges (10 atoms, 384 k-points): 70 s on 4 vCPUs (Intel Xeon)."]}}